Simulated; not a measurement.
{"material": "amorphous Si₂₃Te₇₇", "nominal_atomic_percent": {"Si": 23.0, "Te": 77.0}, "how_its_cells_were_made": "A learned potential (a NEP) cooled 6 melts of about 100 atoms (starting temperature 1200 K) at 0.7 K/ps, under 0.3 GPa, and another, PET-MAD, annealed them. VASP, in r²SCAN+rVV10 without spin, then relaxed each glass's atoms and volume at 0 K. The melts were cooled under a load, which was chosen to bring six trial glasses near their measured densities. So fast a quench leaves more disorder than a real glass has, and the composition may really crystallise or unmix.", "cell": "Number 1 of 6. One cell's values scatter about the glass's.", "atoms_in_the_cell": {"Si": 23, "Te": 77}, "structure": {"method": "A learned potential's quench, last relaxed in r²SCAN+rVV10 by our DFT code.", "cubic_cell_side_angstrom": 15.514, "positions_angstrom": {"Si": [[0.19, 10.61, 4.33], [14.68, 13.25, 15.31], [11.75, 3.12, 9.88], [4.88, 0.51, 2.77], [7.19, 10.53, 6.2], [6.2, 0.64, 5.81], [1.64, 6.23, 14.1], [12.85, 14.58, 7.3], [12.32, 15.21, 10.98], [3.02, 10.81, 6.19], [4.74, 8.3, 13.85], [6.16, 11.69, 12.97], [11.01, 6.57, 9.73], [6.82, 1.81, 2.44], [13.83, 1.0, 4.97], [5.97, 13.89, 5.39], [5.78, 14.88, 12.41], [8.97, 7.41, 6.68], [13.0, 1.01, 14.38], [12.56, 11.58, 10.8], [3.94, 2.35, 11.04], [8.28, 5.12, 1.02], [6.97, 8.48, 14.57]], "Te": [[8.81, 5.33, 10.09], [1.76, 12.51, 4.79], [13.92, 5.39, 5.22], [1.49, 4.83, 7.86], [7.39, 1.2, 11.82], [8.88, 11.5, 1.05], [0.01, 2.7, 2.19], [13.36, 3.41, 13.76], [2.41, 12.33, 10.14], [7.94, 6.15, 14.24], [6.08, 13.66, 14.63], [11.08, 15.35, 13.16], [4.61, 12.88, 7.34], [10.96, 8.32, 7.91], [3.92, 1.37, 4.97], [3.89, 10.62, 13.31], [9.09, 5.11, 5.61], [13.72, 1.76, 10.74], [14.06, 12.35, 7.5], [1.84, 7.38, 11.84], [12.54, 3.09, 4.17], [14.18, 13.56, 10.71], [13.96, 8.07, 11.89], [13.76, 7.1, 3.17], [8.25, 1.38, 4.49], [4.72, 5.58, 5.34], [7.17, 10.08, 8.66], [3.51, 6.72, 7.51], [6.57, 0.85, 8.3], [10.7, 14.9, 8.93], [13.65, 4.89, 0.76], [5.39, 13.55, 2.96], [0.26, 0.25, 3.58], [6.99, 9.57, 1.37], [6.15, 4.29, 2.18], [8.04, 10.0, 12.87], [2.36, 14.28, 8.22], [14.47, 1.03, 7.41], [6.89, 7.37, 8.15], [10.42, 11.98, 9.67], [14.82, 6.96, 14.9], [11.06, 7.97, 0.29], [13.93, 9.72, 9.69], [5.06, 9.82, 5.02], [11.27, 10.23, 1.77], [5.83, 3.41, 12.37], [6.53, 13.04, 10.88], [8.84, 9.16, 4.87], [10.0, 6.43, 2.37], [6.71, 4.31, 6.78], [3.42, 0.78, 0.74], [15.26, 15.42, 14.16], [10.63, 2.15, 7.91], [0.93, 4.09, 5.25], [8.19, 12.86, 5.94], [13.34, 10.99, 5.18], [11.92, 14.85, 4.99], [2.67, 3.29, 1.67], [4.55, 6.84, 11.78], [14.59, 11.15, 13.92], [10.23, 3.65, 11.81], [1.42, 8.69, 5.4], [11.95, 11.24, 13.2], [1.75, 3.56, 11.15], [9.8, 3.12, 0.76], [2.03, 3.72, 13.94], [7.96, 1.11, 0.32], [11.28, 7.5, 12.04], [12.35, 0.7, 1.27], [3.3, 7.34, 0.18], [1.8, 10.23, 8.34], [12.99, 5.15, 9.09], [4.27, 2.44, 8.53], [12.48, 13.46, 1.09], [0.08, 10.17, 1.83], [3.4, 0.11, 12.08], [1.21, 12.59, 1.11]]}}, "density": {"method": "The volume that VASP's r²SCAN+rVV10 gave after the learned potential's quench.", "known_error": "It was about 4% under the measured density in 32 chalcogenide glasses and films.", "g_per_cm3": 4.66}, "thermal_conductivity": {"method": "Calculated by the harmonic theory of Allen and Feldman, in r²SCAN+rVV10 without spin, by our plane-wave PAW DFT code. That relaxed the cell's atoms again at its volume, to 0.003 eV/Å, and found its force constants by perturbation theory, at 300 eV and Γ. They were interpolated to 4×4×4 wavevectors, with the long-ranged forces of the Born charges. A mode's diffusivity sums its couplings to the others by the heat flux, and we gave that sum's delta function a Gaussian's standard deviation of 0.3 meV, which is four spacings of the lower half of the modes. The modes have Bose–Einstein statistics, and the structure is frozen at every temperature. Anharmonicity, the long free paths of sound waves, any electrons' heat and a film's interfaces are left out.", "known_error": "It usually reads low, and it failed its check on changes. For about 35 chalcogenide glasses and films at room temperature, it gave a median of about 0.75 of the measured value, and 0.6 to 1.15 for eight in ten. Most bulk selenides read about 0.7, as did Ge₂Sb₂Te₅, the best-measured film, while one laboratory's films and two Te-rich glasses mostly read high. It followed the changes among bulk Ge–Ga–Se glasses, but among like tellurides it did worse than assuming none. Other temperatures are unchecked, and many such glasses soften or crystallise below 600 K.", "at_300_k_w_per_m_k": 0.105, "along_x_y_and_z_at_300_k_w_per_m_k": [0.0817, 0.129, 0.105], "by_temperature_w_per_m_k": {"100 K": 0.0965, "150 K": 0.101, "200 K": 0.103, "250 K": 0.104, "300 K": 0.105, "400 K": 0.106, "500 K": 0.107, "600 K": 0.107}}, "dielectric_response": {"method": "Perturbation theory in r²SCAN+rVV10 by our DFT code, on one shifted k-point, with the ions' part from the harmonic modes at Γ. One soft mode can dominate that part in a cell.", "known_error": "These weren't checked against measurements, and defect levels in a quenched cell's gap can inflate them. In 99 chalcogenide cells the electronic constant was a median 6% above that of a method in VASP, and the static one 9%.", "electronic_dielectric_constant": 9.74, "static_dielectric_constant": 13.1, "mean_born_charges_e": {"Si": 1.88, "Te": -0.56}}, "run_times": ["r²SCAN+rVV10 relaxation, perturbation theory with a field and Allen–Feldman sums in our DFT code (100 atoms): 3,060 s on 16 vCPUs (AMD EPYC)."]}